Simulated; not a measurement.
{"formula": "CuCdVO4", "space_group": "Cmcm", "property": "spin–orbit splittings at the band edges", "method": {"name": "r²SCAN with spin–orbit coupling", "program": "dft", "known_error": "In our tests on 11 semiconductors with no atom heavier than tellurium, r²SCAN's split-off energies were typically 5% under the measured ones (in Carrier and Wei, arXiv:cond-mat/0403409), while its gaps are usually too narrow, and its spin splittings have had only one test against measurement (Sakano et al., arXiv:1205.3005)."}, "notes": ["The bands, and so the gap, were made self-consistent with spin–orbit coupling, with no atom moved.", "The crystal has an inversion, which with time reversal keeps every level twofold, so no band's spins are split.", "Coordinates of k are in the reciprocal axes of the conventional cell.", "The remaining notes are on the crystal's structure and ground state.", "r²SCAN binds monovalent Cu in oxides too weakly against divalent Cu and the metal, by about 0.1 eV for each Cu atom in our test against measurement. So it makes Cu₂O unstable against CuO and Cu, though the real one is stable.", "r²SCAN puts Cu's and Ag's filled d levels too high, so such a compound's gap is typically 0.8 to 1.5 eV too narrow, and can close."], "structure": {"cell": {"a": 5.982, "b": 8.996, "c": 6.492}, "sites": [["Cu", "4c", 0, 0.3075, 0.25], ["Cd", "4a", 0, 0, 0], ["V", "4c", 0, 0.6344, 0.25], ["O", "8f", 0, 0.2585, 0.5323], ["O", "8g", 0.2333, 0.5174, 0.25]], "relaxed_in": "r²SCAN", "starting_structure": "a measured one from the Crystallography Open Database"}, "values": {"r²SCAN_gap_without_the_coupling_eV": 1.19, "r²SCAN_gap_with_the_coupling_eV": 1.18, "valence_top_at": "near k = (0, 1, 0.29)", "conduction_bottom_at": "Γ", "valence_spin_splitting_meV": 0, "valence_spin_splitting_coefficient_α_eV_Å": 0, "conduction_spin_splitting_meV": 0, "conduction_spin_splitting_coefficient_α_eV_Å": 0}, "ground_state": {"method": "r²SCAN", "program": "dft", "energy_above_hull_meV_per_atom": 27, "magnetic_order": "none"}, "notes_on_the_results": {"notes": ["Without the coupling, neither edge is a threefold level that lies clear of the other bands, so no split-off energy is given."]}, "run_times": {"this_property": ["r²SCAN+SOC single point with band energies (14 atoms, 48 k-points, with a search for the band edges over many further k-points): 14 s on 16 vCPUs (AMD EPYC)."]}}